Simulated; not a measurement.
{"formula": "LaOs2", "space_group": "P6_3/mmc", "property": "magnetic order and moments", "units": {"net spin moment": "μB per formula unit", "spin moment of Os": "μB"}, "notes": ["An atom's calculated moment is the spin within a sphere whose radius is about 0.4 of its shortest bond. That isn't what is measured: in an ionic crystal it leaves out part of the ion's spin, a tenth in one test. So no difference from a measured moment is worked out.", "A ground state's magnetic order is among collinear orders.", "A ground state's net spin moment is of the spins alone.", "A ground state's spin moment of Os is of the spin within an atomic sphere.", "A hybrid's magnetic order is among a few collinear orders from r²SCAN's search.", "The starting structure is a calculated one from the Materials Project, with 12 atoms in the primitive cell.", "Each ground state has the lowest of a few collinear magnetic orders, which needn't be the real crystal's.", "A method without structure_from relaxed the crystal itself. Its time sums all of its runs on this crystal, with any search of magnetic orders. A method with structure_from starts from that ground state, whose runs its time leaves out, and so does one with relaxed_again_from, which then relaxes the crystal by its own method. Runs on elements and free atoms, which many crystals share, are mostly left out too. Machines differ, so like runs' times can differ severalfold. K-points are counted before symmetry."], "calculated": {"the local density approximation": [{"method": "LDA", "program": "our DFT code", "values": {"magnetic order": "none", "net spin moment": 0.0, "spin moment of Os": 0.0}, "vCPU_hours": 0.4, "longest_run": "Our DFT code, LDA single point with band energies (12 atoms, 320 k-points, bands at 112 k-points): 46 s on 4 vCPUs (Intel Xeon)"}], "GGAs": [{"method": "AM05", "program": "VASP 6.6.1", "values": {"magnetic order": "none", "net spin moment": 0.0, "spin moment of Os": 0.0}}, {"method": "BLYP", "program": "our DFT code", "values": {"magnetic order": "none", "net spin moment": 0.0, "spin moment of Os": 0.0}, "vCPU_hours": 0.81, "longest_run": "Our DFT code, BLYP single point (12 atoms, 196 k-points, spin-polarised, light settings): 60 s on 4 vCPUs (Intel Xeon)"}, {"method": "PBE", "program": "VASP 6.6.1", "values": {"magnetic order": "none", "net spin moment": 0.0, "spin moment of Os": 0.0}}, {"method": "PBE", "program": "our DFT code", "values": {"magnetic order": "none", "net spin moment": 0.0, "spin moment of Os": 0.0}, "vCPU_hours": 0.91, "longest_run": "Our DFT code, PBE single point (12 atoms, 196 k-points, spin-polarised, light settings): 47 s on 4 vCPUs (Intel Xeon)"}, {"method": "PBEsol", "program": "our DFT code", "values": {"magnetic order": "none", "net spin moment": 0.0, "spin moment of Os": 0.0}, "vCPU_hours": 0.93, "longest_run": "Our DFT code, PBEsol single point (12 atoms, 196 k-points, spin-polarised, light settings): 51 s on 16 vCPUs (Intel Xeon)"}, {"method": "PBEsol", "program": "VASP 6.6.1", "values": {"magnetic order": "none", "net spin moment": 0.0, "spin moment of Os": 0.0}}, {"method": "revPBE", "program": "our DFT code", "values": {"magnetic order": "none", "net spin moment": 0.0, "spin moment of Os": 0.0}, "vCPU_hours": 0.78, "longest_run": "Our DFT code, revPBE single point (12 atoms, 196 k-points, spin-polarised, light settings): 52 s on 4 vCPUs (Intel Xeon)"}, {"method": "RPBE", "program": "our DFT code", "values": {"magnetic order": "none", "net spin moment": 0.0, "spin moment of Os": 0.0}, "vCPU_hours": 0.83, "longest_run": "Our DFT code, RPBE single point (12 atoms, 196 k-points, spin-polarised, light settings): 51 s on 4 vCPUs (Intel Xeon)"}], "GGAs with dispersion forces": [{"method": "BEEF-vdW", "program": "VASP 6.6.1", "values": {"magnetic order": "none", "net spin moment": 0.0, "spin moment of Os": 0.0}}, {"method": "optB86b-vdW", "program": "VASP 6.6.1", "values": {"magnetic order": "none", "net spin moment": 0.0, "spin moment of Os": 0.0}}, {"method": "optB88-vdW", "program": "VASP 6.6.1", "values": {"magnetic order": "none", "net spin moment": 0.0, "spin moment of Os": 0.0}}, {"method": "PBE+D3", "program": "our DFT code", "values": {"magnetic order": "none", "net spin moment": 0.0, "spin moment of Os": 0.0}, "vCPU_hours": 0.79, "longest_run": "Our DFT code, PBE+D3 single point (12 atoms, 196 k-points, spin-polarised, light settings): 43 s on 4 vCPUs (Intel Xeon)"}, {"method": "rev-vdW-DF2", "program": "VASP 6.6.1", "values": {"magnetic order": "none", "net spin moment": 0.0, "spin moment of Os": 0.0}}, {"method": "revPBE+D3", "program": "our DFT code", "values": {"magnetic order": "none", "net spin moment": 0.0, "spin moment of Os": 0.0}, "vCPU_hours": 0.99, "longest_run": "Our DFT code, revPBE+D3 single point (12 atoms, 196 k-points, spin-polarised, light settings): 49 s on 4 vCPUs (Intel Xeon)"}, {"method": "rVV10", "program": "VASP 6.6.1", "values": {"magnetic order": "none", "net spin moment": 0.0, "spin moment of Os": 0.0}}, {"method": "vdW-DF-cx", "program": "VASP 6.6.1", "values": {"magnetic order": "none", "net spin moment": 0.0, "spin moment of Os": 0.0}}, {"method": "vdW-DF2", "program": "VASP 6.6.1", "values": {"magnetic order": "none", "net spin moment": 0.0, "spin moment of Os": 0.0}}, {"method": "vdW-DF3-opt2", "program": "VASP 6.6.1", "values": {"magnetic order": "none", "net spin moment": 0.0, "spin moment of Os": 0.0}}], "meta-GGAs": [{"method": "LAK", "program": "VASP 6.6.1", "qualified_as": {"net spin moment": "in its own antiferromagnetic order"}, "values": {"magnetic order": "antiferromagnetic", "net spin moment": 0.0, "spin moment of Os": 0.79}}, {"method": "MS2", "program": "VASP 6.6.1", "values": {"magnetic order": "none", "net spin moment": 0.0, "spin moment of Os": 0.0}}, {"method": "revTPSS", "program": "VASP 6.6.1", "values": {"magnetic order": "none", "net spin moment": 0.0, "spin moment of Os": 0.0}}, {"method": "r²SCAN", "program": "our DFT code", "values": {"magnetic order": "none", "net spin moment": 0.0, "spin moment of Os": 0.0}, "vCPU_hours": 0.96, "longest_run": "Our DFT code, r²SCAN single point (12 atoms, 196 k-points, spin-polarised, light settings): 40 s on 4 vCPUs (Intel Xeon)"}, {"method": "r²SCAN", "program": "VASP 6.6.1", "values": {"magnetic order": "none", "net spin moment": 0.0, "spin moment of Os": 0.0}}, {"method": "r²SCAN", "program": "ABINIT 10.8.3", "values": {"magnetic order": "none", "net spin moment": 0.0, "spin moment of Os": 0.0}}, {"method": "r²SCAN+D3", "program": "our DFT code", "values": {"magnetic order": "none", "net spin moment": 0.0, "spin moment of Os": 0.0}, "vCPU_hours": 1.1, "longest_run": "Our DFT code, r²SCAN+D3 single point (12 atoms, 196 k-points, spin-polarised, light settings): 59 s on 4 vCPUs (Intel Xeon)"}, {"method": "r²SCAN+D4", "program": "our DFT code", "values": {"magnetic order": "none", "net spin moment": 0.0, "spin moment of Os": 0.0}, "vCPU_hours": 0.87, "longest_run": "Our DFT code, r²SCAN+D4 single point (12 atoms, 196 k-points, spin-polarised, light settings): 46 s on 16 vCPUs (Intel Xeon)"}, {"method": "r²SCAN+rVV10", "program": "our DFT code", "values": {"magnetic order": "none", "net spin moment": 0.0, "spin moment of Os": 0.0}, "vCPU_hours": 1.1, "longest_run": "Our DFT code, r²SCAN+rVV10 single point (12 atoms, 196 k-points, spin-polarised, light settings): 59 s on 4 vCPUs (Intel Xeon)"}, {"method": "SCAN", "program": "VASP 6.6.1", "values": {"magnetic order": "none", "net spin moment": 0.0, "spin moment of Os": 0.0}}], "hybrid functionals": [{"method": "B3LYP", "program": "our DFT code", "values": {"magnetic order": "none", "net spin moment": 0.0, "spin moment of Os": 0.0}, "vCPU_hours": 13, "longest_run": "Our DFT code, B3LYP single point (12 atoms, 75 k-points, spin-polarised): 18 min on 16 vCPUs (Intel Xeon)"}, {"method": "HSE06", "program": "our DFT code", "qualified_as": {"magnetic order": "its energy against the other sort of order wasn't established"}, "values": {"magnetic order": "ferromagnetic", "net spin moment": 0.32, "spin moment of Os": 0.2}, "vCPU_hours": 8.9, "longest_run": "Our DFT code, HSE06 relaxation (12 atoms, 75 k-points, spin-polarised, 6 steps): 13 min on 16 vCPUs (AMD EPYC)"}, {"method": "HSE06+D3", "program": "our DFT code", "qualified_as": {"magnetic order": "its energy against the other sort of order wasn't established"}, "values": {"magnetic order": "ferromagnetic", "net spin moment": 0.32, "spin moment of Os": 0.19}, "vCPU_hours": 7.8, "longest_run": "Our DFT code, HSE06+D3 relaxation (12 atoms, 75 k-points, spin-polarised, 6 steps): 13 min on 16 vCPUs (Intel Xeon)"}, {"method": "HSEsol", "program": "our DFT code", "qualified_as": {"magnetic order": "its energy against the other sort of order wasn't established"}, "values": {"magnetic order": "ferromagnetic", "net spin moment": 0.31, "spin moment of Os": 0.19}, "vCPU_hours": 6.5, "longest_run": "Our DFT code, HSEsol relaxation (12 atoms, 75 k-points, spin-polarised, 7 steps): 8.7 min on 16 vCPUs (AMD EPYC)"}, {"method": "PBE0", "program": "our DFT code", "values": {"magnetic order": "none", "net spin moment": 0.0, "spin moment of Os": 0.0}, "vCPU_hours": 6.0, "longest_run": "Our DFT code, PBE0 relaxation (12 atoms, 75 k-points, 7 steps): 6.5 min on 16 vCPUs (AMD EPYC)"}, {"method": "r²SCAN0", "program": "our DFT code", "values": {"magnetic order": "none", "net spin moment": 0.0, "spin moment of Os": 0.0}, "vCPU_hours": 5.9, "longest_run": "Our DFT code, r²SCAN0 single point (12 atoms, 75 k-points, spin-polarised): 6.4 min on 16 vCPUs (Intel Xeon)"}, {"method": "r²SCANh", "program": "our DFT code", "qualified_as": {"magnetic order": "its energy against the other sort of order wasn't established"}, "values": {"magnetic order": "ferromagnetic", "net spin moment": 0.34, "spin moment of Os": 0.21}, "vCPU_hours": 8.4, "longest_run": "Our DFT code, r²SCANh relaxation (12 atoms, 75 k-points, spin-polarised, 5 steps): 14 min on 16 vCPUs (Intel Xeon)"}]}, "without_a_value": [{"methods": ["HSE06 in VASP"], "why": "It gave no result. The cell is over our size limit for HSE06 in VASP, which counts its volume, electrons and k-points."}, {"methods": ["r²SCAN-L in VASP"], "why": "Our set-up doesn't run it."}, {"methods": ["OFR2 in VASP"], "why": "Our set-up doesn't run it."}]}